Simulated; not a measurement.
{"formula": "CuZn2AlSe4", "space_group": "I-42m", "property": "band gap", "method": {"name": "HSE06, without phonons or spin–orbit coupling, but for the values that name the coupling", "program": "dft", "known_error": "In our tests on 80 compounds of Cu or Ag, HSE06 missed the measured gap by 0.35 eV on average, and was usually too narrow."}, "values": {"band_gap_eV": 2.24, "gap_type": "direct", "valence_top_at": "Γ", "conduction_bottom_at": "Γ", "least_direct_gap_eV": 2.24, "band_gap_with_spin_orbit_eV": 2.21}, "structure": {"cell": {"a": 5.631, "c": 11.186}, "sites": [["Cu", "2a", 0, 0, 0], ["Zn", "4d", 0, 0.5, 0.25], ["Al", "2b", 0, 0, 0.5], ["Se", "8i", 0.2486, 0.2486, 0.3782]], "relaxed_in": "r²SCAN", "starting_structure": "a calculated one, made by putting other elements into a structure from the Materials Project or the Crystallography Open Database and relaxing it with the learned potential PET-OMat"}, "ground_state": {"method": "r²SCAN", "program": "dft", "energy_above_hull_meV_per_atom": 0, "band_gap_eV": 1.47, "magnetic_order": "none"}, "notes_on_the_results": {"notes": ["The gap with spin–orbit coupling is HSE06's, less the 0.03 eV that the coupling takes from the gap in r²SCAN on this structure."]}, "run_times": {"this_property": ["HSE06 single point (8 atoms, 75 k-points): 19 s on 16 vCPUs (AMD EPYC).", "r²SCAN+SOC single point with band energies (8 atoms, 75 k-points, with a search for the band edges): 48 s on 16 vCPUs (AMD EPYC).", "Together these used 18 vCPU-minutes.", "Of these, the runs added for a study of the band edges with spin–orbit coupling used 13 vCPU-minutes."]}}